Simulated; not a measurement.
{"formula": "Ba2NpS4", "space_group": "Pbam", "property": "Mössbauer parameters", "of": {"nucleus": "237Np"}, "method": {"name": "r²SCAN+rVV10", "program": "dft", "known_error": "In our tests its isomer shifts missed 6 measured ones by 6 mm/s on average, of a range of 92."}, "notes": ["The parameters are for atoms at rest. They are calculated with harder PAW data than usual. Velocities are for the γ ray of 59.54 keV. The coupling is eQVzz, for the ground level's tabulated quadrupole moment Q of +3886 mb (Stone, IAEA, INDC(NDS)-0833, 2021).", "The isomer shift is against NpAl₂, from the density at the nucleus by a straight line that is fitted to the measured shifts of 6 sites. So few sites, of which only one is in a metal, make the known error itself unsure. The one of Np(VI) was missed by 16 mm/s when it was left out of the fit. We haven't compared this nucleus's calculated couplings with measured ones.", "Spin–orbit coupling is left out, which can move the gradients at and beside Np. In our tests it moved some heavy elements' by next to nothing, and Bi's in Bi₂Se₃ by over half.", "The gradients are those of the magnetic state, whose order, uneven filling of the orbitals or slight distortion can give a site a gradient or an asymmetry that the structure's symmetry forbids.", "The remaining notes are on the crystal's structure and ground state.", "A partly filled 5f shell has several states in r²SCAN, and a calculation can end in one that is up to 0.1 eV per atom above the lowest, with another gap and another ranking of the magnetic orders.", "The ground state's moments on neptunium are the spins alone, without the orbital moments that spin–orbit coupling brings. The real moments on neptunium, and their order, may be quite different, or they may vanish.", "r²SCAN puts the filled 5f levels of neptunium too high and the empty ones too low, so the real gap may be much wider than r²SCAN's.", "r²SCAN+rVV10 can choose the wrong magnetic order, or give one to a crystal that really has none."], "caution": "The crystal's structure or ground state is in some doubt; see the notes after the results.", "values": {"sites": {"Np": {"isomer_shift_mm_per_s": -2, "quadrupole_coupling_mm_per_s": null}}}, "structure": {"cell": {"a": 7.741, "b": 12.333, "c": 4.29}, "sites": [["Ba", "4g", 0.0775, 0.3202, 0], ["Np", "2b", 0, 0, 0.5], ["S", "4g", 0.2158, 0.0496, 0], ["S", "4h", 0.136, 0.8038, 0.5]], "relaxed_in": "r²SCAN+rVV10", "starting_structure": "a calculated one from the Alexandria database"}, "ground_state": {"method": "r²SCAN+rVV10", "program": "dft", "energy_above_hull_meV_per_atom": 26, "magnetic_order": "ferromagnetic", "kind_of_order_is_decided_in_this_method": false}, "notes_on_the_results": {"notes": ["At Np the calculation gives a quadrupole coupling eQVzz of −47.83 mm/s, from Vzz = −24.4 at 18° to its shortest bond (to S) and η = 0.83, with Vzz in 10²¹ V/m².", "No quadrupole coupling is given as a value, since the f shell may be partly filled, and this calculation can't be relied on for which of its orbitals are filled.", "No hyperfine field is given, since at Np it usually comes mostly from the 5f electrons' orbital moment, which needs spin–orbit coupling.", "The remaining notes are on the crystal's structure and ground state.", "The magnetic order is undecided, since the lowest states are too close to rank with confidence.", "The gap depends on the order: in r²SCAN+rVV10 and on the same k-points, another state, with opposed spins and no net moment, has a gap that is 0.10 eV wider."]}, "run_times": {"this_property": ["r²SCAN+rVV10 single point with electric field gradients (14 atoms, 120 k-points, spin-polarised, 800 eV cutoff): 2.0 min on 16 vCPUs (Intel Xeon)."]}}